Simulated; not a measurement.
{"formula": "FeGe", "space_group": "P2_12_12_1", "property": "sound speeds, the Debye temperature, and rough estimates of the thermal conductivity", "method": {"name": "Christoffel's equation for sound, starting from the crystal as relaxed in LAK", "program": "VASP 6.6.1", "run_in": "LAK", "by_quantity": ["Debye temperature, longitudinal speed of sound, transverse speed of sound: LAK, from the elastic constants"], "in_general": "The elastic constants, from strained cells in the ground state's own method, give the speeds and the Debye temperature. Cahill's model gives the conductivity of a glass, and Slack's formula a rough one for the crystal, with no scattering calculated and the anharmonicity guessed from Poisson's ratio. In our test on 51 measured crystals, with r²SCAN's elastic constants, Slack's was typically off by a factor of 2.6, either way. The ground state's own program gives the stresses. Our own scripts fit the elastic constants to them, and apply the published formulas."}, "structure": {"cell": {"a": 4.753, "b": 4.859, "c": 4.938}, "sites": [["Fe", "4a", 0.1089, 0.1284, 0.0967], ["Ge", "4a", 0.0858, 0.6123, 0.9174]], "relaxed_in": "LAK", "starting_structure": "a measured one from the Crystallography Open Database"}, "values": {"longitudinal_sound_speed_of_a_polycrystal_in_km/s": 4.71, "shear_sound_speed_of_a_polycrystal_in_km/s": 2.66, "Debye_mean_of_the_sound_speeds_in_km/s": 2.95, "highest_sound_speed_in_any_direction_in_km/s": 4.91, "lowest_sound_speed_in_any_direction_in_km/s": 2.24, "acoustic_impedance_of_a_polycrystal_in_MRayl": 35.2, "Debye_temperature_from_the_elastic_constants_in_K": 363, "least_lattice_thermal_conductivity_at_300_K_by_Cahill's_model_in_W/(m_K)": 0.86, "lattice_thermal_conductivity_at_300_K_by_Slack's_formula_in_W/(m_K)": null}, "notes_on_the_results": {"notes": ["Sound, from the elastic constants by VASP's LAK: in a polycrystal 4.71 km/s lengthwise and 2.66 in shear, from a bulk modulus of 95.2 GPa, a shear modulus of 53.0 GPa and a density of 7.48 g/cm³. Its acoustic impedance is 35.2 MRayl.", "The three waves' speeds in km/s are 4.72, 2.67 and 2.24 along a; 4.91, 2.94 and 2.24 along b; 4.74, 2.94 and 2.67 along c. Over all directions they range from 2.24 to 4.91.", "Debye temperature: 363 K, from a mean speed of 2.95 km/s, which is over the single crystal's directions and weights the slowest waves most.", "Cahill's model gives 0.86 W/(m K) at 300 K for the conductivity that its lattice would have as a glass, which is roughly the least that it could have.", "In LAK it is a metal, whose electrons carry and scatter heat, so Slack's estimate is left out."]}, "run_times": {"this_calculation": ["The learned potential PET-OMat, finite-difference Hessian to precondition DFT's relaxation, 7 runs (8 atoms): 10 to 11 s each on 4 vCPUs (AMD EPYC), summing to 76 s.", "VASP, LAK relaxation in a fixed cell for the elastic constants, 7 runs (8 atoms, 14×14×14 k-mesh, spin-polarised): from 3.5 h (9 steps) to 8.6 h (11 steps) on 32 vCPUs, summing to 40 h.", "Together these used 1295 vCPU-hours."]}}